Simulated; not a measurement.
{"formula": "Cr2V4O13", "space_group": "P2_1/c", "property": "relaxed structure and formation energy", "method": {"name": "r²SCAN+U (U = 1 eV on Cr and 1 eV on V)", "program": "dft", "known_error": "On oxides and halides with a U in our tests, it missed measured formation enthalpies by 0.03 eV per atom and volumes by 1% on average. Its competing phases and elements may have used any of our builds. Put on one zero, their energies agreed within 0.13 meV per atom in nine of ten, but about one magnetic run in fifty ended in another state."}, "notes": ["The hull is built from a list of measured and predicted phases of these elements, in the same method. Most of those were relaxed by a learned potential and then loosely by DFT, which in a few left the potential's cell as it was.", "The energies of the metals with a U, and of O₂, F₂ and Cl₂, each have a shift that is fitted to measured formation enthalpies.", "A label such as Cr1 counts that element's sites, in the structure's order.", "A crystal with this formula and space group has been made, but this one began from another, predicted structure, and needn't have the same arrangement of atoms.", "The formation energy is relative to Cr's fitted energy, V's fitted energy and O₂'s fitted energy.", "In our tests on oxides, the gap in r²SCAN with a U missed measured ones by 0.5 eV on average, and was about as often too wide as too narrow.", "r²SCAN+U can choose the wrong magnetic order, or give one to a crystal that really has none."], "caution": "Some of these results are doubtful; see the notes after them.", "values": {"formation_energy_eV_per_atom": -2.358, "energy_above_hull_meV_per_atom": 0, "band_gap_eV": 2.13, "gap_is_direct": false, "least_direct_gap_eV": 2.15, "density_g_per_cm3": 3.11, "volume_Å3_per_atom": 14.47, "magnetic_order": "antiferromagnetic", "kind_of_order_is_decided_in_this_method": true, "net_moment_μB_per_formula_unit": 0.0, "dimensions_of_bonding": 3, "is_polar": false, "nearest_neighbours_Å": {"V–O": 1.65, "Cr–O": 1.93}, "neighbours": {"Cr1 and Cr2": "6 O at 1.93 to 2.01 Å [CrO₆ octahedron, angles 79 to 97°]", "V1, V2, V3 and V4": "4 O at 1.65 to 1.78 Å [VO₄ tetrahedron]", "O1, O2, O3, O4, O10, O11, O12 and O13": "1 V at 1.65 to 1.66 Å and 1 Cr at 1.93 to 1.96 Å (V–O–Cr 133 to 170°)", "O5 and O8": "2 V at 1.77 to 1.78 Å (135 to 147° apart)", "O6 and O7": "1 V at 1.76 to 1.77 Å and 2 Cr at 1.99 to 2.01 Å", "O9": "2 V at 1.76 and 1.77 Å (169° apart)"}, "shortest_distances_of_other_pairs_Å": {"Cr–Cr": 3.07, "Cr–V": 3.27, "V–V": 3.29}, "lowest_mixture_of_other_formulas": [{"formula": "CrVO4", "space_group": "Cmcm", "share_of_atoms": 0.632, "formation_energy_eV_per_atom": -2.367, "structure_is_from": "the Materials Project"}, {"formula": "V2O5", "space_group": "P4/n", "share_of_atoms": 0.368, "formation_energy_eV_per_atom": -2.296, "structure_is_from": "our own calculations"}], "energy_above_that_mixture_meV_per_atom": -17}, "measured": ["Measured on V4Cr2O13 (P21/c): band gap 2.52 eV (film, UV-vis spectroscopy).", "Measured: volume 14.33 Å³/atom (298 K, diffraction)."], "structure": {"cell": {"a": 8.318, "b": 9.309, "c": 14.592, "beta": 103.25}, "sites": [["Cr", "4e", 0.0685, 0.0054, 0.244], ["Cr", "4e", 0.4448, 0.4981, 0.7665], ["V", "4e", 0.1096, 0.271, 0.4203], ["V", "4e", 0.2054, 0.2083, 0.656], ["V", "4e", 0.2852, 0.7085, 0.3409], ["V", "4e", 0.4955, 0.7146, 0.579], ["O", "4e", 0.0351, 0.6118, 0.6294], ["O", "4e", 0.0963, 0.1213, 0.3578], ["O", "4e", 0.0938, 0.1111, 0.7136], ["O", "4e", 0.0975, 0.6372, 0.3224], ["O", "4e", 0.0984, 0.2283, 0.5366], ["O", "4e", 0.2463, 0.1201, 0.2076], ["O", "4e", 0.2653, 0.6114, 0.803], ["O", "4e", 0.3048, 0.1498, 0.9239], ["O", "4e", 0.3733, 0.7929, 0.9637], ["O", "4e", 0.3882, 0.1302, 0.6647], ["O", "4e", 0.4204, 0.6111, 0.6513], ["O", "4e", 0.4, 0.6188, 0.2814], ["O", "4e", 0.4804, 0.1184, 0.3803]], "relaxed_in": "r²SCAN+U (U = 1 eV on Cr and 1 eV on V)", "before_relaxation": {"source": "a calculated one from the Materials Project", "space_group": "P2_1/c", "cell": {"a": 8.594, "b": 9.411, "c": 14.723, "beta": 104.03}, "sites": [["Cr", "4e", 0.056, 0.002, 0.2237], ["Cr", "4e", 0.4299, 0.5023, 0.7402], ["V", "4e", 0.1197, 0.2418, 0.4266], ["V", "4e", 0.2083, 0.1946, 0.6613], ["V", "4e", 0.2857, 0.7234, 0.3424], ["V", "4e", 0.4918, 0.7462, 0.5731], ["O", "4e", 0.0071, 0.6193, 0.6078], ["O", "4e", 0.0944, 0.112, 0.3449], ["O", "4e", 0.1008, 0.114, 0.7288], ["O", "4e", 0.1077, 0.6415, 0.3368], ["O", "4e", 0.1098, 0.1688, 0.5386], ["O", "4e", 0.2295, 0.1179, 0.185], ["O", "4e", 0.2519, 0.6191, 0.773], ["O", "4e", 0.319, 0.1858, 0.9444], ["O", "4e", 0.3661, 0.7131, 0.9603], ["O", "4e", 0.3982, 0.1295, 0.6881], ["O", "4e", 0.4094, 0.6145, 0.624], ["O", "4e", 0.4128, 0.6156, 0.304], ["O", "4e", 0.4688, 0.1084, 0.3585]]}}, "notes_on_the_results": {"notes": ["DFT reaches this structure both by itself and after a learned potential has taken the relaxation's first steps. No distortion of lower symmetry was looked for, except any that an order of spins or orbitals brings, so the crystal may be unstable against one.", "The crystal's relaxation moved far from the starting structure.", "Through its 6 O, each Cr shares an edge with 1 Cr, and corners with 6 V. Through their 4 O, V1 and V4 each share corners with 2 Cr and 2 V (V–O–V 135 to 169°). Through their 4 O, V2 and V3 each share corners with 4 Cr and 1 V (V–O–V 147 to 169°).", "The V₂O₅ in the mixture lies 11 meV per atom below a measured form, which is in space group Pmmn (COD 2020756).", "Occupations of the d shells' natural orbitals, out of 1 for each spin, with U = 1 eV on Cr and 1 eV on V: Cr1, majority 0.96, 0.95 × 2, 0.30, 0.29 and minority 0.24, 0.23, 0.10, 0.09 × 2; Cr2, majority 0.96, 0.95 × 2, 0.30, 0.29 and minority 0.24, 0.23, 0.09 × 2, 0.08; V1, majority 0.38, 0.35, 0.33, 0.31, 0.29 and minority 0.36, 0.33, 0.31, 0.28, 0.27; V2, majority 0.36, 0.35, 0.34, 0.32, 0.31 and minority 0.34, 0.33, 0.31, 0.29, 0.27. Other sites are left out.", "The band gap is indirect, from the zone-boundary point k = (0, 0, 0.5) to the zone-boundary point k = (0.5, 0, 0). The least direct gap lies at the zone-boundary point k = (0, 0, 0.5). Here k is in the reciprocal axes of the conventional cell."]}, "run_times": {"relaxation_and_ground_state": ["The learned potential PET-OMat, first guess at the structure, which DFT may not use (76 atoms): 15 s on 4 vCPUs (Intel Xeon).", "r²SCAN+U single point, 60 runs: from 19 s (76 atoms, 8 k-points, spin-polarised, light settings) to 5.3 min (76 atoms, 36 k-points, spin-polarised) on 16 vCPUs, summing to 57 min.", "r²SCAN+U relaxation, 2 runs (76 atoms, spin-polarised, 7 steps): 72 s (8 k-points) and 2.8 min (12 k-points) on 16 vCPUs.", "r²SCAN+U single point with band energies, 2 runs (76 atoms, 36 k-points, spin-polarised): 6.5 min (bands at 44 k-points) and 7.5 min (bands at 21 k-points) on 16 vCPUs (Intel Xeon).", "Together these used 20 vCPU-hours."]}}